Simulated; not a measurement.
{"material": "amorphous Dy₀.₈Hf₀.₂O₁.₆ on 4H-SiC", "family": "amorphous insulators on GaN and silicon carbide", "design": {"channel": "4H-SiC", "host": "Dy", "guest": "Hf", "share": 0.2, "nitrogen": 0}, "what": "band alignment of amorphous Dy₀.₈Hf₀.₂O₁.₆ on 4H-SiC(0001)", "method": "The line-up is the mean of 5 stacks in r²SCAN, and the insulator's edges are the median of 3 vibrating cells in dielectric-dependent PBE0. All were quenched with the learned potential PET-MAD. The channel's edges are HSE06's, with spin–orbit coupling. The code is our DFT code, but for the channel's lattice and spin–orbit shift and the permittivity, which are VASP's. The interfaces are abrupt, with no interlayer. A stack has a gap if r²SCAN gives it over 0.3 eV at its one k-point. The others are averaged in, and the barriers are unsound if they are the majority. VASP is version 6.6.1, in our patched build r9 for the channel, and its unpatched build for the permittivity. Stacks and cells of the glass are tested by their structures, with limits of our own, and those that fail are left out of the means. A stack fails if no chain of bonds leads through its insulator, if it holds a molecule of N₂, or if it partly crystallised. A cell of the glass fails for either of the last two reasons, and also counts as partly crystallised if neighbouring cations' bond-order vectors q₆ overlap by over 0.5 on average. One with a bond between two anions is also run in r²SCAN on 2×2×2 k-points, and fails unless it has a gap of at least 0.5 eV there. Any that fail several tests are counted under only one. The method's own check against measurements was made without these tests. The optical permittivity is from r²SCAN in VASP.", "check_against_measurements": {"summary": "Barriers for holes were compared with 18 photoemission values from three groups, mostly of simple oxides on GaN. A change of insulator within one group's values was 0.63 eV off, against 1.03 eV for predicting no change, but among the metal oxides alone it was hardly better than predicting no change. Barriers for electrons failed the same check (1.6 eV off, no better than no change), and oxynitrides, the interface's own dipole and the other properties are unchecked.", "properties": {"barrier for holes": {"bar": "missed, with an error in a change of 0.63 eV, where 0.5 was allowed and predicting no change gives 1.03", "least_change_taken_as_resolved": "0.65 eV"}}, "failed": {"barrier for electrons": "an error in a change of 1.63 eV, against a bar of 0.50 and 1.60 for predicting no change"}}, "known_limit": "Against 12 measured cases on GaN and SiC, ten of this method's conduction edges were within about 0.8 eV, as often high as low. MgO's was about 3 eV too low, and that of an oxide of Al and Ti 1.5 eV too high. So a change in the barrier for electrons between insulators was no better than predicting none. Where our DFT code holds a lanthanide's 4f shell in the core, it uses pslibrary's PAW files with an added f projector. That projector was set by agreement with VASP, so a repeat in VASP isn't wholly independent.", "caveats": ["The learned potential treated Dy as Y. DFT has Dy with its 4f shell in the core, so the edges leave out any 4f levels.", "By our own rule, a cell is partly crystallised if its cations' strongest Bragg peak is over half a perfect crystal's. Glassy ones have 0.15 to 0.4 of it, and some lie between.", "The hybrid's gaps of these glasses can miss those of real films by about 2 eV either way. Silica's is 9.9 eV against a measured 8.9 (Afanas'ev and Stesmans, 2000), and MgO's barriers on GaN are 2.3 eV for holes and 0.1 for electrons, against a measured 1.2 and 2.8 (Supardan and colleagues, 2019)."], "percent_of_stacks_with_a_gap": null, "channel_gap_ev": 3.137, "values": {"electron_barrier_ev": null, "hole_barrier_ev": null, "insulator_gap_ev": 5.822, "density_g_cm3": 8.534, "optical_permittivity": 3.913}, "standard_errors_of_sampling": {"electron_barrier_ev": null, "hole_barrier_ev": null, "insulator_gap_ev": 0.365, "density_g_cm3": 0.117, "optical_permittivity": 0.027}, "tests_of_the_structures": {"stacks": {"calculated": 10, "passed": 5, "partly_crystallised": 5}, "cells_of_the_glass": {"calculated": 6, "passed": 3, "partly_crystallised": 3}}, "definitions": "The barrier for holes is the channel's valence edge less the insulator's, and that for electrons is the insulator's conduction edge less the channel's. By our own rule, the glass's valence edge passes over one filled level for every 20 anions, which in oxides usually puts it 0.2 to 0.7 eV under the highest, and with nitrogen can put it further. Its conduction edge passes over up to as many empty levels that are spread over fewer than ten atoms.", "notes_on_the_results": {"why_null": "Values of percent_of_stacks_with_a_gap, electron_barrier_ev and hole_barrier_ev that aren't known to be sound are left out."}, "run_times": ["r²SCAN and HSE06 on the channel's crystal in our DFT code (8 atoms): 8 s on 16 vCPUs (Intel Xeon).", "melt, quench and vibrations of the glass with PET-MAD, 6 runs (104 atoms): 1,430 to 1,929 s each on 4 vCPUs (AMD EPYC).", "r²SCAN relaxation of the glass in our DFT code, 6 runs (104 atoms): 166 to 786 s each on 16 vCPUs (AMD EPYC, Intel Xeon).", "levels of the glass in our DFT code, once with HSE06 and twice with dielectric-dependent PBE0, 6 runs (104 atoms): 301 to 602 s each on 16 vCPUs (AMD EPYC, Intel Xeon).", "melt and quench of the insulator on the channel with PET-MAD, 10 runs (271 atoms): 616 to 1,399 s each on 16 vCPUs (AMD EPYC, Intel Xeon).", "r²SCAN relaxation of the stack in our DFT code, 10 runs (367 atoms): 161 to 451 s each on 16 vCPUs (AMD EPYC)."]}